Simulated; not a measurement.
{"material": "NiZn on Ga₂AsSb(110)", "family": "metallic compounds on III–V and II–VI semiconductors", "design": {"semiconductor": "Ga2AsSb", "face": "(110)", "contact": "NiZn"}, "name": "NiZn on Ga₂AsSb(110)", "semiconductor": "Ga2AsSb", "semiconductor_face": "(110)", "contact": "NiZn", "contact_structure": "relaxed from COD 1538139", "contact_space_group": "P4/mmm", "spin": "none, so any magnetic order is left out", "terminating_element": null, "segregated_element": null, "method": "Periodic cells of alternating semiconductor and contact, each with two interfaces and its own orientation of the contact, which takes the strain. The learned potential PET-MAD chose each cell's endings and arrangement. Our DFT code then relaxed all but the semiconductor's middle in r²SCAN (PAW, 480 eV). A barrier joins r²SCAN's Fermi level to the bulk's HSE06 band edges through the electrostatic potential in that middle, with spin–orbit coupling in the valence edge. It and the interface energy are means of the cell's two interfaces. The interface energy is against the bulk semiconductor and the strained contact, whose strain energy is the learned potential's, at the chemical potentials given, which are in the middle of any range that is left free, and against the pure element for any added atoms. That with no reservoir has each cell at the potentials that favour it least, of those that the two crystals allow with the difference between the two mixed elements held as given. A relaxation has settled once its forces are under 0.12 eV/Å and the next step promises under 0.03 eV, or once they are under 0.35 eV/Å and two steps have gained under 0.03 eV.", "check_against_measurements": {"summary": "This method failed its comparison with measurements on such contacts. Against 47 published barriers of cleanly laid contacts on III–V crystals, nearly all pure metals and two on an antimony-covered face, it was 0.30 eV off (root mean square), and 0.19 eV too low on average. The difference between two contacts on one crystal was 0.22 eV off, which is worse than the 0.17 eV of predicting none, though the difference between two semiconductors under one metal did beat that. These compounds, the ordered alloys and interface energies are unchecked. So these values are this method's, and aren't known to be a real contact's.", "properties": {}}, "notes": ["arsenic's chemical potential is against its layers as r²SCAN relaxed them, which lie much further apart than in grey arsenic", "every interface is clean and at 0 K; the search lets the outer 3 to 4 Å of each crystal mix, which for a reactive metal can take up most or all of the contact, as that may be only 11 Å thick", "the search is short and can miss the lowest arrangement, and the barriers have no image lowering or band bending", "the k-mesh is shifted to leave out the zone's centre, so states at a band's very edge aren't sampled; a negative barrier means that the Fermi level lies in the band, and its size is rough", "VASP supplied the band edges' small steps from the k-mesh to the true extrema, and the spin–orbit shift", "the two mixed elements' chemical potentials differ as the energies of formation of GaAs and GaSb do, or as nearly as the contact allows", "Ga₂AsSb is an ordered crystal, which stands for the alloy with equal parts", "a parent compound's calculated gap is 0.2 to 0.4 eV too narrow, so this crystal's is probably narrower than the real alloy's"], "caution": "Some of these results are doubtful; see the notes after them.", "electron_barrier_eV": 0.12, "hole_barrier_eV": 0.29, "hse06_band_gap_eV": 0.41, "interface_energy_J_per_m2": 0.84, "interface_energy_with_no_reservoir_J_per_m2": 1.09, "values_are": "means over the cells", "cells_without_a_result": 0, "barrier_standard_error_eV": 0.07, "barrier_standard_error_is": "from the 0.14 eV by which such a contact's cells usually scatter", "chemical_potentials_against_the_elements_eV": {"Ga": -0.2, "As": -0.63, "Sb": -0.2, "Ni": -0.25, "Zn": -0.25}, "cells": [{"contact_face": "(100)", "contact_strains_percent": [4.3, 0.0], "area_angstrom2": 98.6, "formula": "As24Ga53Ni66Sb28Zn57", "electron_barrier_eV": 0.08, "hole_barrier_eV": 0.33, "interface_energy_J_per_m2": 0.81, "k_mesh": [4, 2, 1], "largest_force_eV_per_angstrom": 0.029, "relaxation_settled": true, "thickest_mixed_layer_angstrom": 0.0, "contact_atoms": 123, "contact_atoms_over_3.6_angstrom_from_the_semiconductors": 80, "structure_from_the_learned_potential": {"lattice_angstrom": [[4.176, 5.905, 0.0], [-12.527, 5.905, 0.0], [-2.614, 0.244, 41.846]], "species": ["Ni", "Ni", "Ni", "Ni", "Ni", "Ni", "Ni", "Ni", "Ni", "Ni", "Ni", "Zn", "Zn", "Zn", "Zn", "Zn", "Zn", "Zn", "Zn", "Zn", "Zn", "Zn", "Ni", "Ni", "Ni", "Ni", "Ni", "Ni", "Ni", "Ni", "Ni", "Ni", "Ni", "Ga", "Sb", "Ga", "Ga", "Ga", "Sb", "Ga", "Sb", "Sb", "As", "As", "As", "As", "Ga", "Ga", "Ga", "Ga", "Ga", "Ga", "Ga", "Ga", "Sb", "Sb", "Sb", "Sb", "As", "Ga", "As", "Ga", "As", "Ga", "As", "Ga", "Ga", "Sb", "Ga", "Sb", "Ga", "Sb", "Ga", "Sb", "As", "Ga", "As", "Ga", "As", "Ga", "As", "Ga", "Ga", "Sb", "Ga", "Sb", "Ga", "Sb", "Ga", "Sb", "As", "Ga", "As", "Ga", "As", "Ga", "As", "Ga", "Ga", "Sb", "Ga", "Sb", "Ga", "Sb", "Ga", "Sb", "As", "As", "As", "As", "Ga", "Ga", "Ga", "Ga", "Ga", "Ga", "Ga", "Sb", "Sb", "Ga", "Sb", "Sb", "As", "Ga", "Ga", "Ga", "Ga", "As", "As", "As", "Ga", "Sb", "Sb", "Sb", "Ga", "Ga", "Sb", "Ga", "Zn", "Zn", "Ni", "Ni", "Ni", "Ni", "Ni", "Ni", "Ni", "Ni", "Ni", "Ni", "Ni", "Zn", "Zn", "Zn", "Zn", "Zn", "Zn", "Zn", "Zn", "Zn", "Zn", "Zn", "Ni", "Ni", "Ni", "Ni", "Ni", "Ni", "Ni", "Ni", "Ni", "Ni", "Ni", "Zn", "Zn", "Zn", "Zn", "Zn", "Zn", "Zn", "Zn", "Zn", "Zn", "Zn", "Ni", "Ni", "Ni", "Ni", "Ni", "Ni", "Ni", "Ni", "Ni", "Ni", "Ni", "Zn", "Zn", "Zn", "Zn", "Zn", "Zn", "Zn", "Zn", "Zn", "Zn", "Zn", "Ni", "Ni", "Ni", "Ni", "Ni", "Ni", "Ni", "Ni", "Ni", "Ni", "Ni", "Zn", "Zn", "Zn", "Zn", "Zn", "Zn", "Zn", "Zn", "Zn", "Zn", "Zn"], "cartesian_positions_angstrom": [[-0.027, 2.15, -15.928], [-3.814, 9.593, -15.937], [-6.516, 10.192, -15.914], [-4.577, 6.495, -15.93], [-1.876, 5.908, -15.907], [-5.297, 3.194, -15.917], [-2.684, 2.736, -15.905], [-7.273, 6.992, -15.91], [-9.873, 7.457, -15.898], [-9.158, 10.738, -15.886], [0.783, 5.375, -15.879], [-6.282, 5.092, -14.703], [-8.909, 5.523, -14.659], [-11.664, 6.178, -14.636], [-3.653, 4.654, -14.64], [1.685, 3.386, -14.634], [-2.825, 7.756, -14.627], [-5.578, 8.331, -14.631], [-0.881, 4.039, -14.605], [2.442, 6.826, -14.588], [-0.164, 7.22, -14.457], [-8.222, 8.854, -14.441], [-9.176, 10.853, -13.315], [-5.275, 3.282, -13.325], [-2.591, 2.944, -13.266], [-7.332, 6.834, -13.277], [-6.42, 10.344, -13.26], [0.879, 5.304, -13.25], [-1.972, 5.787, -13.227], [-9.981, 7.117, -13.196], [-3.835, 9.531, -13.183], [-4.552, 6.579, -13.119], [-0.018, 2.09, -13.03], [-6.264, 5.076, -12.138], [-10.437, 9.137, -11.936], [-3.664, 4.575, -11.872], [-0.778, 4.262, -11.862], [-8.873, 5.551, -11.777], [-5.932, 8.35, -11.828], [-7.628, 11.786, -11.759], [-2.512, 7.746, -11.769], [2.137, 7.049, -11.65], [-8.192, 10.622, -9.384], [-4.122, 4.236, -9.413], [-8.352, 4.636, -9.386], [-0.165, 4.367, -9.361], [-2.182, 8.999, -9.398], [2.149, 3.425, -9.322], [-6.218, 9.139, -9.286], [-2.082, 2.76, -9.321], [-4.167, 5.734, -7.363], [-0.109, 5.77, -7.304], [-8.346, 5.883, -7.26], [-8.262, 11.778, -7.238], [-10.388, 7.506, -7.387], [-6.218, 7.382, -7.351], [-2.149, 7.389, -7.335], [2.054, 7.232, -7.201], [-8.351, 4.429, -5.22], [-6.264, 8.96, -5.22], [-4.176, 4.429, -5.22], [-6.264, 3.055, -5.22], [-8.351, 10.334, -5.22], [2.088, 3.055, -5.22], [0.0, 4.429, -5.22], [-2.088, 3.055, -5.22], [-8.351, 5.803, -3.132], [-6.264, 7.381, -3.132], [-4.176, 5.803, -3.132], [-2.088, 7.381, -3.132], [-8.351, 11.708, -3.132], [-10.439, 7.381, -3.132], [0.0, 5.803, -3.132], [-2.088, 1.476, -3.132], [-8.351, 4.429, -1.044], [-6.264, 8.96, -1.044], [-4.176, 4.429, -1.044], [-6.264, 3.055, -1.044], [-8.351, 10.334, -1.044], [2.088, 3.055, -1.044], [0.0, 4.429, -1.044], [-2.088, 3.055, -1.044], [-8.351, 5.803, 1.044], [-6.264, 7.381, 1.044], [-4.176, 5.803, 1.044], [-2.088, 7.381, 1.044], [-8.351, 11.708, 1.044], [-10.439, 7.381, 1.044], [0.0, 5.803, 1.044], [-2.088, 1.476, 1.044], [-8.351, 4.429, 3.132], [-6.264, 8.96, 3.132], [-4.176, 4.429, 3.132], [-6.264, 3.055, 3.132], [-8.351, 10.334, 3.132], [2.088, 3.055, 3.132], [0.0, 4.429, 3.132], [-2.088, 3.055, 3.132], [-8.351, 5.803, 5.22], [-6.264, 7.381, 5.22], [-4.176, 5.803, 5.22], [-2.088, 7.381, 5.22], [-8.351, 11.708, 5.22], [-10.439, 7.381, 5.22], [0.0, 5.803, 5.22], [-2.088, 1.476, 5.22], [-0.02, 4.392, 7.251], [-8.309, 10.331, 7.313], [-8.363, 4.463, 7.32], [-4.191, 4.4, 7.319], [-2.126, 8.971, 7.3], [-10.417, 8.969, 7.319], [-2.106, 3.029, 7.308], [-6.234, 8.943, 7.319], [-0.087, 5.831, 9.242], [-8.282, 11.725, 9.38], [-8.361, 5.867, 9.396], [-2.099, 1.37, 9.34], [-2.17, 7.369, 9.379], [-4.175, 5.693, 9.458], [-6.219, 7.342, 9.421], [-10.417, 7.481, 9.492], [-0.175, 4.435, 11.253], [-6.169, 9.039, 11.388], [2.098, 3.375, 11.438], [-2.16, 8.936, 11.457], [-2.13, 2.831, 11.478], [-8.334, 4.562, 11.5], [-8.194, 10.493, 11.546], [-4.18, 4.282, 11.581], [-0.423, 5.372, 13.494], [2.168, 7.029, 13.684], [-5.62, 7.979, 13.827], [-2.407, 7.621, 13.832], [-7.624, 11.496, 13.916], [-8.793, 5.335, 13.942], [1.583, 3.041, 14.005], [-3.536, 4.238, 14.116], [-6.163, 4.821, 14.186], [-8.27, 8.56, 14.268], [-9.981, 6.94, 15.248], [-0.062, 1.592, 15.285], [-1.901, 5.606, 15.302], [-3.793, 9.312, 15.317], [-6.392, 9.969, 15.319], [-4.461, 6.247, 15.33], [0.902, 5.116, 15.371], [-7.235, 6.641, 15.382], [-9.164, 10.467, 15.48], [-5.217, 3.012, 15.491], [-2.709, 2.501, 15.56], [-0.877, 3.737, 16.601], [-0.171, 6.928, 16.676], [-8.889, 5.296, 16.741], [-5.503, 8.047, 16.748], [1.699, 3.106, 16.752], [-2.786, 7.5, 16.755], [-6.237, 4.834, 16.771], [-8.16, 8.553, 16.773], [-11.592, 5.818, 16.765], [2.454, 6.456, 16.77], [-3.57, 4.39, 16.791], [0.786, 5.055, 18.011], [-0.005, 1.845, 18.021], [-1.832, 5.612, 18.03], [-9.861, 7.173, 18.044], [-3.764, 9.348, 18.049], [-5.247, 2.936, 18.054], [-7.201, 6.686, 18.061], [-9.133, 10.432, 18.062], [-4.532, 6.204, 18.066], [-6.436, 9.9, 18.068], [-2.64, 2.441, 18.066], [-8.894, 5.325, 19.37], [-5.488, 8.04, 19.378], [-6.231, 4.804, 19.37], [-11.581, 5.872, 19.368], [-8.159, 8.562, 19.372], [2.473, 6.426, 19.366], [1.714, 3.171, 19.36], [-0.147, 6.951, 19.353], [-0.917, 3.733, 19.343], [-2.793, 7.493, 19.37], [-3.574, 4.304, 19.38], [-6.44, 9.904, 20.682], [-7.192, 6.684, 20.678], [-3.764, 9.363, 20.683], [-9.11, 10.439, 20.68], [-9.856, 7.205, 20.676], [0.78, 5.066, 20.669], [0.012, 1.849, 20.677], [-1.855, 5.612, 20.678], [-2.633, 2.404, 20.681], [-4.526, 6.164, 20.682], [-5.274, 2.93, 20.685], [-8.898, 5.337, 21.994], [-5.477, 8.028, 21.99], [-6.233, 4.812, 21.991], [-11.567, 5.871, 21.99], [-8.153, 8.561, 21.985], [2.48, 6.42, 21.99], [1.719, 3.187, 21.992], [-0.159, 6.956, 21.993], [-0.923, 3.729, 21.993], [-2.806, 7.489, 21.998], [-3.574, 4.281, 21.996], [-6.432, 9.888, 23.295], [-7.193, 6.696, 23.297], [-3.756, 9.361, 23.305], [-9.11, 10.437, 23.296], [-9.865, 7.219, 23.305], [0.774, 5.072, 23.306], [0.022, 1.84, 23.311], [-1.858, 5.61, 23.313], [-2.634, 2.396, 23.304], [-4.514, 6.152, 23.303], [-5.284, 2.939, 23.312], [-8.899, 5.338, 24.603], [-5.455, 8.014, 24.601], [-6.237, 4.836, 24.61], [-11.561, 5.842, 24.606], [-8.168, 8.57, 24.599], [2.478, 6.41, 24.611], [1.705, 3.201, 24.645], [-0.166, 6.966, 24.628], [-0.919, 3.719, 24.624], [-2.794, 7.482, 24.643], [-3.566, 4.285, 24.62]]}, "structure_relaxed_in_r2scan": {"lattice_angstrom": [[4.176, 5.905, 0.0], [-12.527, 5.905, 0.0], [-2.617, 0.246, 41.875]], "species": ["Ni", "Ni", "Ni", "Ni", "Ni", "Ni", "Ni", "Ni", "Ni", "Ni", "Ni", "Zn", "Zn", "Zn", "Zn", "Zn", "Zn", "Zn", "Zn", "Zn", "Zn", "Zn", "Ni", "Ni", "Ni", "Ni", "Ni", "Ni", "Ni", "Ni", "Ni", "Ni", "Ni", "Ga", "Sb", "Ga", "Ga", "Ga", "Sb", "Ga", "Sb", "Sb", "As", "As", "As", "As", "Ga", "Ga", "Ga", "Ga", "Ga", "Ga", "Ga", "Ga", "Sb", "Sb", "Sb", "Sb", "As", "Ga", "As", "Ga", "As", "Ga", "As", "Ga", "Ga", "Sb", "Ga", "Sb", "Ga", "Sb", "Ga", "Sb", "As", "Ga", "As", "Ga", "As", "Ga", "As", "Ga", "Ga", "Sb", "Ga", "Sb", "Ga", "Sb", "Ga", "Sb", "As", "Ga", "As", "Ga", "As", "Ga", "As", "Ga", "Ga", "Sb", "Ga", "Sb", "Ga", "Sb", "Ga", "Sb", "As", "As", "As", "As", "Ga", "Ga", "Ga", "Ga", "Ga", "Ga", "Ga", "Sb", "Sb", "Ga", "Sb", "Sb", "As", "Ga", "Ga", "Ga", "Ga", "As", "As", "As", "Ga", "Sb", "Sb", "Sb", "Ga", "Ga", "Sb", "Ga", "Zn", "Zn", "Ni", "Ni", "Ni", "Ni", "Ni", "Ni", "Ni", "Ni", "Ni", "Ni", "Ni", "Zn", "Zn", "Zn", "Zn", "Zn", "Zn", "Zn", "Zn", "Zn", "Zn", "Zn", "Ni", "Ni", "Ni", "Ni", "Ni", "Ni", "Ni", "Ni", "Ni", "Ni", "Ni", "Zn", "Zn", "Zn", "Zn", "Zn", "Zn", "Zn", "Zn", "Zn", "Zn", "Zn", "Ni", "Ni", "Ni", "Ni", "Ni", "Ni", "Ni", "Ni", "Ni", "Ni", "Ni", "Zn", "Zn", "Zn", "Zn", "Zn", "Zn", "Zn", "Zn", "Zn", "Zn", "Zn", "Ni", "Ni", "Ni", "Ni", "Ni", "Ni", "Ni", "Ni", "Ni", "Ni", "Ni", "Zn", "Zn", "Zn", "Zn", "Zn", "Zn", "Zn", "Zn", "Zn", "Zn", "Zn"], "cartesian_positions_angstrom": [[-0.028, 2.15, -15.942], [-3.826, 9.584, -15.957], [-6.52, 10.195, -15.924], [-4.573, 6.507, -15.941], [-1.876, 5.905, -15.907], [-5.29, 3.194, -15.933], [-2.691, 2.745, -15.917], [-7.277, 6.999, -15.924], [-9.864, 7.46, -15.909], [-9.17, 10.745, -15.895], [0.79, 5.374, -15.883], [-6.288, 5.093, -14.745], [-8.908, 5.517, -14.671], [-11.654, 6.184, -14.65], [-3.656, 4.667, -14.651], [1.682, 3.382, -14.643], [-2.822, 7.765, -14.642], [-5.585, 8.329, -14.643], [-0.882, 4.035, -14.608], [2.439, 6.845, -14.596], [-0.165, 7.222, -14.463], [-8.227, 8.869, -14.453], [-9.168, 10.886, -13.3], [-5.276, 3.284, -13.329], [-2.6, 2.966, -13.258], [-7.34, 6.863, -13.282], [-6.417, 10.333, -13.256], [0.885, 5.304, -13.239], [-1.979, 5.8, -13.23], [-9.982, 7.101, -13.182], [-3.85, 9.508, -13.18], [-4.543, 6.61, -13.112], [-0.023, 2.071, -13.014], [-6.276, 5.086, -12.204], [-10.425, 9.138, -11.955], [-3.682, 4.593, -11.865], [-0.786, 4.271, -11.873], [-8.86, 5.552, -11.771], [-5.915, 8.348, -11.826], [-7.605, 11.786, -11.745], [-2.516, 7.75, -11.774], [2.114, 7.056, -11.66], [-8.178, 10.622, -9.383], [-4.118, 4.218, -9.398], [-8.358, 4.638, -9.369], [-0.199, 4.332, -9.35], [-2.197, 8.99, -9.392], [2.145, 3.416, -9.341], [-6.206, 9.117, -9.278], [-2.102, 2.716, -9.29], [-4.164, 5.721, -7.361], [-0.126, 5.758, -7.307], [-8.349, 5.884, -7.251], [-8.25, 11.77, -7.235], [-10.388, 7.513, -7.389], [-6.215, 7.374, -7.333], [-2.15, 7.39, -7.323], [2.052, 7.2, -7.172], [-8.351, 4.429, -5.22], [-6.264, 8.96, -5.22], [-4.176, 4.429, -5.22], [-6.264, 3.055, -5.22], [-8.351, 10.334, -5.22], [2.088, 3.055, -5.22], [0.0, 4.429, -5.22], [-2.088, 3.055, -5.22], [-8.351, 5.803, -3.132], [-6.264, 7.381, -3.132], [-4.176, 5.803, -3.132], [-2.088, 7.381, -3.132], [-8.351, 11.708, -3.132], [-10.439, 7.381, -3.132], [0.0, 5.803, -3.132], [-2.088, 1.476, -3.132], [-8.351, 4.429, -1.044], [-6.264, 8.96, -1.044], [-4.176, 4.429, -1.044], [-6.264, 3.055, -1.044], [-8.351, 10.334, -1.044], [2.088, 3.055, -1.044], [0.0, 4.429, -1.044], [-2.088, 3.055, -1.044], [-8.351, 5.803, 1.044], [-6.264, 7.381, 1.044], [-4.176, 5.803, 1.044], [-2.088, 7.381, 1.044], [-8.351, 11.708, 1.044], [-10.439, 7.381, 1.044], [0.0, 5.803, 1.044], [-2.088, 1.476, 1.044], [-8.351, 4.429, 3.132], [-6.264, 8.96, 3.132], [-4.176, 4.429, 3.132], [-6.264, 3.055, 3.132], [-8.351, 10.334, 3.132], [2.088, 3.055, 3.132], [0.0, 4.429, 3.132], [-2.088, 3.055, 3.132], [-8.351, 5.803, 5.22], [-6.264, 7.381, 5.22], [-4.176, 5.803, 5.22], [-2.088, 7.381, 5.22], [-8.351, 11.708, 5.22], [-10.439, 7.381, 5.22], [0.0, 5.803, 5.22], [-2.088, 1.476, 5.22], [-0.022, 4.393, 7.246], [-8.304, 10.331, 7.297], [-8.365, 4.466, 7.311], [-4.189, 4.401, 7.314], [-2.131, 8.974, 7.3], [-10.417, 8.97, 7.324], [-2.11, 3.027, 7.307], [-6.232, 8.942, 7.317], [-0.094, 5.828, 9.235], [-8.266, 11.714, 9.362], [-8.358, 5.87, 9.38], [-2.088, 1.348, 9.314], [-2.17, 7.373, 9.37], [-4.167, 5.682, 9.456], [-6.209, 7.337, 9.404], [-10.415, 7.482, 9.486], [-0.18, 4.413, 11.234], [-6.153, 9.033, 11.372], [2.105, 3.358, 11.45], [-2.174, 8.928, 11.463], [-2.129, 2.801, 11.45], [-8.332, 4.576, 11.482], [-8.184, 10.494, 11.52], [-4.166, 4.253, 11.558], [-0.405, 5.359, 13.483], [2.131, 7.054, 13.667], [-5.638, 7.978, 13.818], [-2.431, 7.632, 13.852], [-7.629, 11.492, 13.9], [-8.802, 5.321, 13.948], [1.617, 3.042, 14.014], [-3.557, 4.254, 14.11], [-6.176, 4.83, 14.233], [-8.266, 8.545, 14.3], [-9.984, 6.928, 15.253], [-0.069, 1.571, 15.221], [-1.89, 5.612, 15.278], [-3.807, 9.295, 15.304], [-6.386, 9.973, 15.315], [-4.439, 6.299, 15.282], [0.901, 5.096, 15.37], [-7.236, 6.649, 15.386], [-9.154, 10.458, 15.48], [-5.227, 3.019, 15.499], [-2.707, 2.537, 15.551], [-0.867, 3.741, 16.6], [-0.165, 6.929, 16.671], [-8.881, 5.295, 16.75], [-5.51, 8.052, 16.752], [1.708, 3.096, 16.758], [-2.783, 7.505, 16.768], [-6.239, 4.837, 16.803], [-8.157, 8.555, 16.8], [-11.597, 5.824, 16.768], [2.451, 6.467, 16.758], [-3.574, 4.417, 16.787], [0.792, 5.054, 18.018], [-0.007, 1.85, 18.015], [-1.829, 5.612, 18.032], [-9.859, 7.169, 18.049], [-3.771, 9.344, 18.061], [-5.237, 2.937, 18.06], [-7.203, 6.687, 18.072], [-9.142, 10.443, 18.068], [-4.532, 6.22, 18.074], [-6.434, 9.912, 18.067], [-2.648, 2.454, 18.06], [-8.897, 5.324, 19.378], [-5.491, 8.049, 19.385], [-6.23, 4.803, 19.377], [-11.585, 5.877, 19.372], [-8.161, 8.573, 19.377], [2.472, 6.44, 19.364], [1.71, 3.162, 19.364], [-0.145, 6.949, 19.355], [-0.916, 3.73, 19.339], [-2.787, 7.492, 19.376], [-3.573, 4.314, 19.384], [-6.442, 9.911, 20.69], [-7.196, 6.689, 20.681], [-3.757, 9.362, 20.697], [-9.122, 10.447, 20.682], [-9.851, 7.205, 20.686], [0.783, 5.066, 20.669], [0.008, 1.849, 20.684], [-1.853, 5.61, 20.685], [-2.637, 2.414, 20.686], [-4.528, 6.172, 20.688], [-5.272, 2.932, 20.691], [-8.901, 5.336, 22.004], [-5.48, 8.032, 22.0], [-6.232, 4.822, 21.999], [-11.571, 5.872, 21.997], [-8.156, 8.57, 21.99], [2.476, 6.425, 21.997], [1.716, 3.189, 22.003], [-0.159, 6.957, 21.999], [-0.922, 3.729, 21.997], [-2.804, 7.486, 22.008], [-3.575, 4.284, 22.004], [-6.431, 9.89, 23.31], [-7.205, 6.705, 23.305], [-3.75, 9.361, 23.32], [-9.112, 10.443, 23.304], [-9.87, 7.222, 23.319], [0.768, 5.076, 23.318], [0.019, 1.841, 23.322], [-1.855, 5.608, 23.329], [-2.636, 2.401, 23.315], [-4.511, 6.156, 23.312], [-5.29, 2.946, 23.32], [-8.901, 5.34, 24.615], [-5.454, 8.009, 24.614], [-6.237, 4.848, 24.62], [-11.566, 5.844, 24.619], [-8.177, 8.576, 24.613], [2.473, 6.413, 24.625], [1.702, 3.211, 24.659], [-0.17, 6.976, 24.642], [-0.921, 3.717, 24.641], [-2.794, 7.476, 24.662], [-3.569, 4.287, 24.639]]}}, {"contact_face": "(001)", "contact_strains_percent": [4.2, -1.8], "area_angstrom2": 74.0, "formula": "As18Ga39Ni49Sb21Zn41", "electron_barrier_eV": 0.27, "hole_barrier_eV": 0.14, "interface_energy_J_per_m2": 0.93, "rough_electron_barriers_at_the_semiconductors_upper_and_lower_faces_from_the_field_in_its_middle_eV": [0.54, 0.01], "k_mesh": [4, 2, 1], "largest_force_eV_per_angstrom": 0.03, "relaxation_settled": true, "thickest_mixed_layer_angstrom": 0.0, "contact_atoms": 90, "contact_atoms_over_3.6_angstrom_from_the_semiconductors": 57, "structure_from_the_learned_potential": {"lattice_angstrom": [[0.0, 5.905, 0.0], [-12.527, 0.0, 0.0], [1.573, -2.422, 41.051]], "species": ["Ni", "Ni", "Ni", "Ni", "Ni", "Ni", "Ni", "Ni", "Ni", "Ni", "Zn", "Zn", "Zn", "Zn", "Zn", "Zn", "Zn", "Zn", "Zn", "Zn", "Ni", "Ni", "Ni", "Ni", "Ni", "Ni", "Ni", "Ni", "Ni", "Zn", "Ga", "Ga", "Ga", "Sb", "Sb", "Sb", "As", "Ga", "As", "As", "Ga", "Ga", "Ga", "Ga", "Ga", "Sb", "Sb", "Sb", "As", "Ga", "As", "Ga", "As", "Ga", "Ga", "Sb", "Ga", "Sb", "Ga", "Sb", "As", "Ga", "As", "Ga", "As", "Ga", "Ga", "Sb", "Ga", "Sb", "Ga", "Sb", "As", "Ga", "As", "Ga", "As", "Ga", "Ga", "Sb", "Ga", "Sb", "Ga", "Sb", "As", "As", "As", "Ga", "Ga", "Ga", "Ga", "Sb", "Ga", "Sb", "Ga", "Sb", "As", "Ga", "Ga", "As", "As", "Ga", "Sb", "Sb", "Ga", "Ga", "Ga", "Sb", "Ni", "Ni", "Ni", "Ni", "Ni", "Ni", "Ni", "Ni", "Ni", "Ni", "Zn", "Zn", "Zn", "Zn", "Zn", "Zn", "Zn", "Zn", "Zn", "Zn", "Ni", "Ni", "Ni", "Ni", "Ni", "Ni", "Ni", "Ni", "Ni", "Ni", "Zn", "Zn", "Zn", "Zn", "Zn", "Zn", "Zn", "Zn", "Zn", "Zn", "Ni", "Ni", "Ni", "Ni", "Ni", "Ni", "Ni", "Ni", "Ni", "Ni", "Zn", "Zn", "Zn", "Zn", "Zn", "Zn", "Zn", "Zn", "Zn", "Zn"], "cartesian_positions_angstrom": [[-7.966, 3.54, -16.497], [-9.284, 5.91, -16.464], [-11.777, 4.719, -16.443], [-6.673, 1.185, -16.44], [-5.454, 4.75, -16.421], [-4.205, 2.38, -16.38], [-2.965, 5.942, -16.359], [-0.472, 1.215, -16.364], [-1.707, 3.598, -16.357], [-10.537, 2.38, -16.384], [-7.383, 5.271, -14.976], [-8.558, 1.765, -14.984], [-6.087, 2.954, -14.892], [-9.871, 4.189, -14.908], [-2.32, 1.837, -14.83], [-11.186, 0.508, -14.866], [-3.64, 4.173, -14.82], [-4.829, 0.599, -14.793], [-1.06, 5.365, -14.784], [-12.391, 3.062, -14.744], [-10.394, 2.3, -13.587], [-6.801, 1.062, -13.42], [-8.016, 3.533, -13.359], [-9.176, 5.946, -13.338], [-2.913, 5.978, -13.256], [-5.615, 4.718, -13.221], [-1.861, 3.618, -13.195], [-4.214, 2.4, -13.164], [-0.385, 1.314, -13.123], [-10.01, 4.076, -12.036], [-0.691, 5.155, -11.906], [-3.784, 4.479, -11.749], [-7.508, 5.388, -11.757], [-6.25, 2.636, -11.736], [-10.847, 1.012, -11.598], [-2.311, 1.784, -11.548], [-0.108, 4.418, -9.483], [-10.495, 3.041, -9.631], [-8.313, 4.559, -9.418], [-4.118, 4.424, -9.268], [-6.262, 3.213, -9.181], [-2.104, 3.014, -9.189], [-12.468, 5.757, -7.351], [-8.41, 5.836, -7.295], [-4.157, 5.845, -7.252], [-10.454, 1.553, -7.404], [-6.282, 1.444, -7.3], [-2.032, 1.391, -7.219], [-8.351, 4.429, -5.22], [-10.439, 3.055, -5.22], [-4.176, 4.429, -5.22], [-6.264, 3.055, -5.22], [-12.527, 4.429, -5.22], [-2.088, 3.055, -5.22], [-8.351, 5.803, -3.132], [-10.439, 1.476, -3.132], [-4.176, 5.803, -3.132], [-6.264, 1.476, -3.132], [-12.527, 5.803, -3.132], [-2.088, 1.476, -3.132], [-8.351, 4.429, -1.044], [-10.439, 3.055, -1.044], [-4.176, 4.429, -1.044], [-6.264, 3.055, -1.044], [-12.527, 4.429, -1.044], [-2.088, 3.055, -1.044], [-8.351, 5.803, 1.044], [-10.439, 1.476, 1.044], [-4.176, 5.803, 1.044], [-6.264, 1.476, 1.044], [-12.527, 5.803, 1.044], [-2.088, 1.476, 1.044], [-8.351, 4.429, 3.132], [-10.439, 3.055, 3.132], [-4.176, 4.429, 3.132], [-6.264, 3.055, 3.132], [-12.527, 4.429, 3.132], [-2.088, 3.055, 3.132], [-8.351, 5.803, 5.22], [-10.439, 1.476, 5.22], [-4.176, 5.803, 5.22], [-6.264, 1.476, 5.22], [-12.527, 5.803, 5.22], [-2.088, 1.476, 5.22], [-4.182, 4.391, 7.231], [-12.469, 4.44, 7.302], [-8.399, 4.424, 7.321], [-2.028, 3.108, 7.263], [-6.312, 3.076, 7.299], [-10.447, 2.93, 7.442], [-4.154, 5.904, 9.168], [-2.01, 1.414, 9.235], [-8.55, 5.875, 9.38], [-6.325, 1.418, 9.334], [-12.394, 5.805, 9.423], [-10.482, 1.664, 9.779], [-4.084, 4.454, 11.142], [-2.016, 3.114, 11.152], [-6.192, 3.184, 11.207], [-12.48, 4.319, 11.42], [-8.129, 4.617, 11.575], [-3.917, 5.154, 13.458], [-10.641, 0.814, 13.456], [-2.034, 1.914, 13.569], [-0.684, 5.119, 13.617], [-9.513, 3.953, 13.634], [-7.113, 5.437, 13.725], [-5.852, 2.587, 13.742], [-0.078, 1.16, 15.074], [-2.536, 5.87, 15.117], [-11.342, 4.712, 15.155], [-5.309, 4.654, 15.207], [-8.953, 5.842, 15.245], [-7.726, 3.489, 15.258], [-3.873, 2.352, 15.242], [-10.131, 2.379, 15.27], [-1.337, 3.55, 15.282], [-6.538, 1.039, 15.429], [-4.506, 0.533, 16.756], [-12.022, 2.929, 16.765], [-3.274, 4.136, 16.757], [-0.712, 5.329, 16.783], [-1.992, 1.732, 16.794], [-10.816, 0.565, 16.819], [-8.353, 1.722, 16.867], [-5.795, 2.901, 16.868], [-9.555, 4.109, 16.88], [-7.108, 5.2, 16.916], [-3.878, 2.328, 18.318], [-1.384, 3.527, 18.317], [-6.413, 1.12, 18.363], [-2.634, 5.876, 18.333], [-5.138, 4.691, 18.356], [-0.145, 1.167, 18.364], [-11.434, 4.69, 18.384], [-10.199, 2.318, 18.405], [-8.958, 5.862, 18.432], [-7.683, 3.462, 18.44], [-2.023, 1.753, 19.913], [-0.784, 5.287, 19.925], [-12.072, 2.921, 19.942], [-4.508, 0.563, 19.921], [-3.261, 4.103, 19.915], [-8.299, 1.71, 19.976], [-7.029, 5.266, 19.951], [-5.759, 2.905, 19.933], [-10.828, 0.549, 19.962], [-9.567, 4.079, 19.968], [-2.628, 5.88, 21.496], [-1.399, 3.516, 21.504], [-0.17, 1.147, 21.51], [-5.132, 4.688, 21.496], [-3.877, 2.332, 21.498], [-8.938, 5.846, 21.511], [-7.666, 3.49, 21.506], [-6.391, 1.133, 21.507], [-11.454, 4.679, 21.508], [-10.202, 2.312, 21.52], [-2.008, 1.743, 23.094], [-0.771, 5.289, 23.104], [-12.073, 2.928, 23.088], [-4.491, 0.552, 23.054], [-3.244, 4.104, 23.067], [-8.31, 1.707, 23.053], [-7.044, 5.258, 23.052], [-5.77, 2.918, 23.049], [-10.83, 0.534, 23.072], [-9.576, 4.094, 23.069]]}, "structure_relaxed_in_r2scan": {"lattice_angstrom": [[0.0, 5.905, 0.0], [-12.527, 0.0, 0.0], [1.568, -2.413, 41.104]], "species": ["Ni", "Ni", "Ni", "Ni", "Ni", "Ni", "Ni", "Ni", "Ni", "Ni", "Zn", "Zn", "Zn", "Zn", "Zn", "Zn", "Zn", "Zn", "Zn", "Zn", "Ni", "Ni", "Ni", "Ni", "Ni", "Ni", "Ni", "Ni", "Ni", "Zn", "Ga", "Ga", "Ga", "Sb", "Sb", "Sb", "As", "Ga", "As", "As", "Ga", "Ga", "Ga", "Ga", "Ga", "Sb", "Sb", "Sb", "As", "Ga", "As", "Ga", "As", "Ga", "Ga", "Sb", "Ga", "Sb", "Ga", "Sb", "As", "Ga", "As", "Ga", "As", "Ga", "Ga", "Sb", "Ga", "Sb", "Ga", "Sb", "As", "Ga", "As", "Ga", "As", "Ga", "Ga", "Sb", "Ga", "Sb", "Ga", "Sb", "As", "As", "As", "Ga", "Ga", "Ga", "Ga", "Sb", "Ga", "Sb", "Ga", "Sb", "As", "Ga", "Ga", "As", "As", "Ga", "Sb", "Sb", "Ga", "Ga", "Ga", "Sb", "Ni", "Ni", "Ni", "Ni", "Ni", "Ni", "Ni", "Ni", "Ni", "Ni", "Zn", "Zn", "Zn", "Zn", "Zn", "Zn", "Zn", "Zn", "Zn", "Zn", "Ni", "Ni", "Ni", "Ni", "Ni", "Ni", "Ni", "Ni", "Ni", "Ni", "Zn", "Zn", "Zn", "Zn", "Zn", "Zn", "Zn", "Zn", "Zn", "Zn", "Ni", "Ni", "Ni", "Ni", "Ni", "Ni", "Ni", "Ni", "Ni", "Ni", "Zn", "Zn", "Zn", "Zn", "Zn", "Zn", "Zn", "Zn", "Zn", "Zn"], "cartesian_positions_angstrom": [[-7.958, 3.53, -16.495], [-9.287, 5.918, -16.468], [-11.785, 4.716, -16.449], [-6.676, 1.183, -16.449], [-5.454, 4.749, -16.422], [-4.199, 2.377, -16.383], [-2.959, 5.941, -16.364], [-0.479, 1.209, -16.379], [-1.704, 3.597, -16.367], [-10.543, 2.357, -16.407], [-7.389, 5.271, -14.983], [-8.561, 1.762, -14.981], [-6.087, 2.945, -14.885], [-9.87, 4.17, -14.938], [-2.315, 1.833, -14.823], [-11.192, 0.515, -14.855], [-3.644, 4.179, -14.822], [-4.83, 0.601, -14.786], [-1.06, 5.372, -14.776], [-12.381, 3.056, -14.733], [-10.375, 2.3, -13.563], [-6.816, 1.051, -13.41], [-8.015, 3.533, -13.347], [-9.198, 5.918, -13.35], [-2.918, 5.984, -13.254], [-5.632, 4.718, -13.218], [-1.865, 3.626, -13.21], [-4.225, 2.406, -13.177], [-0.366, 1.349, -13.092], [-10.022, 4.068, -12.046], [-0.727, 5.182, -11.919], [-3.786, 4.486, -11.752], [-7.53, 5.397, -11.75], [-6.25, 2.629, -11.738], [-10.848, 0.983, -11.572], [-2.326, 1.801, -11.556], [-0.117, 4.42, -9.494], [-10.507, 3.023, -9.638], [-8.296, 4.572, -9.419], [-4.115, 4.414, -9.256], [-6.257, 3.202, -9.171], [-2.101, 3.006, -9.183], [-12.46, 5.748, -7.354], [-8.41, 5.836, -7.281], [-4.151, 5.841, -7.246], [-10.453, 1.558, -7.4], [-6.277, 1.436, -7.293], [-2.025, 1.387, -7.216], [-8.351, 4.429, -5.22], [-10.439, 3.055, -5.22], [-4.176, 4.429, -5.22], [-6.264, 3.055, -5.22], [-12.527, 4.429, -5.22], [-2.088, 3.055, -5.22], [-8.351, 5.803, -3.132], [-10.439, 1.476, -3.132], [-4.176, 5.803, -3.132], [-6.264, 1.476, -3.132], [-12.527, 5.803, -3.132], [-2.088, 1.476, -3.132], [-8.351, 4.429, -1.044], [-10.439, 3.055, -1.044], [-4.176, 4.429, -1.044], [-6.264, 3.055, -1.044], [-12.527, 4.429, -1.044], [-2.088, 3.055, -1.044], [-8.351, 5.803, 1.044], [-10.439, 1.476, 1.044], [-4.176, 5.803, 1.044], [-6.264, 1.476, 1.044], [-12.527, 5.803, 1.044], [-2.088, 1.476, 1.044], [-8.351, 4.429, 3.132], [-10.439, 3.055, 3.132], [-4.176, 4.429, 3.132], [-6.264, 3.055, 3.132], [-12.527, 4.429, 3.132], [-2.088, 3.055, 3.132], [-8.351, 5.803, 5.22], [-10.439, 1.476, 5.22], [-4.176, 5.803, 5.22], [-6.264, 1.476, 5.22], [-12.527, 5.803, 5.22], [-2.088, 1.476, 5.22], [-4.181, 4.382, 7.224], [-12.46, 4.448, 7.306], [-8.408, 4.423, 7.315], [-2.018, 3.112, 7.263], [-6.318, 3.083, 7.291], [-10.452, 2.931, 7.437], [-4.155, 5.907, 9.137], [-2.01, 1.408, 9.23], [-8.549, 5.878, 9.363], [-6.329, 1.41, 9.315], [-12.399, 5.802, 9.436], [-10.48, 1.676, 9.782], [-4.087, 4.453, 11.107], [-2.021, 3.111, 11.141], [-6.183, 3.172, 11.184], [-12.464, 4.276, 11.412], [-8.111, 4.626, 11.569], [-3.938, 5.208, 13.409], [-10.659, 0.803, 13.475], [-2.056, 1.89, 13.566], [-0.684, 5.111, 13.608], [-9.5, 3.942, 13.611], [-7.097, 5.462, 13.711], [-5.846, 2.606, 13.732], [-0.09, 1.173, 15.066], [-2.556, 5.857, 15.113], [-11.328, 4.696, 15.142], [-5.299, 4.667, 15.195], [-8.949, 5.836, 15.234], [-7.711, 3.495, 15.249], [-3.877, 2.355, 15.235], [-10.118, 2.392, 15.254], [-1.356, 3.545, 15.287], [-6.534, 1.046, 15.413], [-4.507, 0.535, 16.751], [-12.023, 2.922, 16.753], [-3.282, 4.136, 16.754], [-0.714, 5.33, 16.775], [-1.995, 1.724, 16.79], [-10.819, 0.568, 16.797], [-8.352, 1.719, 16.851], [-5.793, 2.904, 16.859], [-9.548, 4.109, 16.88], [-7.103, 5.209, 16.917], [-3.883, 2.327, 18.322], [-1.39, 3.527, 18.32], [-6.41, 1.13, 18.368], [-2.642, 5.874, 18.343], [-5.135, 4.698, 18.352], [-0.146, 1.168, 18.367], [-11.432, 4.688, 18.374], [-10.2, 2.316, 18.407], [-8.962, 5.871, 18.424], [-7.685, 3.456, 18.428], [-2.029, 1.75, 19.924], [-0.783, 5.287, 19.933], [-12.068, 2.923, 19.953], [-4.516, 0.563, 19.936], [-3.272, 4.103, 19.929], [-8.296, 1.71, 19.991], [-7.034, 5.267, 19.951], [-5.764, 2.917, 19.944], [-10.828, 0.545, 19.966], [-9.563, 4.082, 19.975], [-2.635, 5.878, 21.524], [-1.403, 3.518, 21.512], [-0.173, 1.149, 21.523], [-5.144, 4.693, 21.526], [-3.887, 2.333, 21.517], [-8.936, 5.851, 21.536], [-7.663, 3.498, 21.526], [-6.396, 1.137, 21.524], [-11.453, 4.68, 21.527], [-10.198, 2.311, 21.542], [-2.013, 1.749, 23.125], [-0.774, 5.292, 23.132], [-12.079, 2.93, 23.112], [-4.494, 0.558, 23.093], [-3.247, 4.105, 23.104], [-8.305, 1.713, 23.095], [-7.047, 5.268, 23.083], [-5.779, 2.916, 23.086], [-10.831, 0.537, 23.1], [-9.582, 4.085, 23.094]]}}, {"contact_face": "(100)", "contact_strains_percent": [-0.0, -4.4], "area_angstrom2": 98.6, "formula": "As24Ga55Ni59Sb28Zn49", "electron_barrier_eV": 0.11, "hole_barrier_eV": 0.31, "interface_energy_J_per_m2": 0.83, "k_mesh": [4, 2, 1], "largest_force_eV_per_angstrom": 0.107, "relaxation_settled": true, "thickest_mixed_layer_angstrom": 1.4, "contact_atoms": 108, "contact_atoms_over_3.6_angstrom_from_the_semiconductors": 61, "structure_from_the_learned_potential": {"lattice_angstrom": [[-8.351, 0.0, 0.0], [-4.176, -11.811, 0.0], [0.69, -3.196, 39.812]], "species": ["Ni", "Ni", "Ni", "Ni", "Ni", "Ni", "Ni", "Ni", "Ni", "Ni", "Ni", "Ni", "Zn", "Zn", "Zn", "Zn", "Zn", "Zn", "Zn", "Zn", "Zn", "Zn", "Zn", "Zn", "Ni", "Ni", "Ni", "Ni", "Ni", "Ni", "Ni", "Ni", "Ni", "Ni", "Ni", "Ga", "Ga", "Ga", "Ga", "Sb", "Ga", "Ga", "Sb", "Sb", "Sb", "As", "As", "As", "Ga", "As", "Ga", "Ga", "Ga", "Ga", "Ga", "Ga", "Ga", "Sb", "Sb", "Sb", "Sb", "As", "Ga", "As", "Ga", "As", "Ga", "As", "Ga", "Ga", "Sb", "Ga", "Sb", "Ga", "Sb", "Ga", "Sb", "As", "Ga", "As", "Ga", "As", "Ga", "As", "Ga", "Ga", "Sb", "Ga", "Sb", "Ga", "Sb", "Ga", "Sb", "As", "Ga", "As", "Ga", "As", "Ga", "As", "Ga", "Ga", "Sb", "Ga", "Sb", "Ga", "Sb", "Ga", "Sb", "As", "As", "As", "As", "Ga", "Ga", "Ga", "Ga", "Ga", "Ga", "Ga", "Sb", "Ga", "Sb", "Sb", "Sb", "As", "As", "Ga", "As", "Ga", "Ga", "As", "Ga", "Ni", "Zn", "Ga", "Sb", "Ga", "Sb", "Sb", "Ga", "Sb", "Ni", "Ga", "Ga", "Ni", "Ni", "Ni", "Ni", "Ni", "Ni", "Ni", "Ni", "Ni", "Ni", "Zn", "Zn", "Zn", "Zn", "Zn", "Zn", "Zn", "Zn", "Zn", "Zn", "Zn", "Zn", "Ni", "Ni", "Ni", "Ni", "Ni", "Ni", "Ni", "Ni", "Ni", "Ni", "Ni", "Ni", "Zn", "Zn", "Zn", "Zn", "Zn", "Zn", "Zn", "Zn", "Zn", "Zn", "Zn", "Zn", "Ni", "Ni", "Ni", "Ni", "Ni", "Ni", "Ni", "Ni", "Ni", "Ni", "Ni", "Ni", "Zn", "Zn", "Zn", "Zn", "Zn", "Zn", "Zn", "Zn", "Zn", "Zn", "Zn", "Zn"], "cartesian_positions_angstrom": [[-1.073, -0.883, -16.182], [-5.616, -5.86, -16.131], [-3.179, -6.925, -16.112], [-10.16, -10.863, -16.091], [-4.272, -9.927, -16.09], [-9.136, -7.918, -16.089], [-3.494, 0.079, -16.091], [-8.035, -4.797, -16.074], [-6.968, -1.896, -16.082], [-6.743, -8.886, -16.069], [-4.528, -2.899, -16.079], [-2.083, -3.812, -16.073], [-7.362, -6.811, -14.794], [-2.732, -1.831, -14.754], [-5.197, -0.941, -14.734], [-4.951, -7.89, -14.763], [-3.894, -4.938, -14.767], [-9.796, -5.864, -14.771], [-10.893, -8.979, -14.737], [-7.802, -0.051, -14.645], [-6.28, -3.88, -14.675], [-5.969, -10.779, -14.627], [-8.657, -2.773, -14.608], [-8.458, -9.898, -14.563], [-9.098, -7.792, -13.508], [-2.108, -3.888, -13.513], [-3.179, -6.994, -13.402], [-4.427, -2.832, -13.275], [-6.662, -8.686, -13.266], [-3.492, -0.032, -13.223], [-6.805, -1.839, -13.204], [-10.282, -11.097, -13.164], [-8.102, -4.905, -13.242], [-5.725, -5.976, -13.204], [-4.26, -9.795, -13.069], [-2.39, -1.946, -12.15], [-3.823, -5.01, -12.164], [-8.011, -0.253, -11.855], [-7.649, -6.94, -11.866], [-10.467, -9.009, -11.901], [-4.846, -7.689, -11.829], [-5.057, -0.875, -11.727], [-6.325, -3.846, -11.735], [-6.244, -10.518, -11.574], [-9.729, -4.709, -11.254], [-8.227, -1.256, -9.411], [-4.24, -1.46, -9.401], [-8.188, -7.38, -9.382], [-1.946, -2.631, -9.536], [-4.263, -7.456, -9.356], [-10.39, -8.562, -9.328], [-6.307, -2.8, -9.263], [-6.263, -8.946, -9.254], [-4.183, -5.975, -7.32], [-4.219, -0.128, -7.3], [-8.372, -5.987, -7.308], [-8.287, -0.078, -7.266], [-2.092, -4.349, -7.423], [-10.407, -10.286, -7.353], [-6.288, -4.448, -7.281], [-6.269, -10.462, -7.197], [-8.351, -7.381, -5.22], [-10.439, -8.755, -5.22], [-4.176, -7.381, -5.22], [-6.264, -8.755, -5.22], [-4.176, -1.476, -5.22], [-6.264, -2.85, -5.22], [-8.351, -1.476, -5.22], [-2.088, -2.85, -5.22], [-8.351, -6.008, -3.132], [-10.439, -10.334, -3.132], [-4.176, -6.008, -3.132], [-6.264, -10.334, -3.132], [-4.176, -0.103, -3.132], [-6.264, -4.429, -3.132], [-8.351, -0.103, -3.132], [-2.088, -4.429, -3.132], [-8.351, -7.381, -1.044], [-10.439, -8.755, -1.044], [-4.176, -7.381, -1.044], [-6.264, -8.755, -1.044], [-4.176, -1.476, -1.044], [-6.264, -2.85, -1.044], [-8.351, -1.476, -1.044], [-2.088, -2.85, -1.044], [-8.351, -6.008, 1.044], [-10.439, -10.334, 1.044], [-4.176, -6.008, 1.044], [-6.264, -10.334, 1.044], [-4.176, -0.103, 1.044], [-6.264, -4.429, 1.044], [-8.351, -0.103, 1.044], [-2.088, -4.429, 1.044], [-8.351, -7.381, 3.132], [-10.439, -8.755, 3.132], [-4.176, -7.381, 3.132], [-6.264, -8.755, 3.132], [-4.176, -1.476, 3.132], [-6.264, -2.85, 3.132], [-8.351, -1.476, 3.132], [-2.088, -2.85, 3.132], [-8.351, -6.008, 5.22], [-10.439, -10.334, 5.22], [-4.176, -6.008, 5.22], [-6.264, -10.334, 5.22], [-4.176, -0.103, 5.22], [-6.264, -4.429, 5.22], [-8.351, -0.103, 5.22], [-2.088, -4.429, 5.22], [-8.34, -1.491, 7.256], [-8.352, -7.404, 7.286], [-4.186, -7.406, 7.292], [-4.183, -1.467, 7.318], [-2.094, -2.839, 7.296], [-6.276, -8.76, 7.299], [-6.252, -2.858, 7.316], [-10.439, -8.796, 7.376], [-8.378, -0.098, 9.282], [-4.196, -5.984, 9.316], [-8.313, -6.026, 9.338], [-2.068, -4.505, 9.318], [-4.194, -0.094, 9.416], [-6.28, -10.351, 9.377], [-6.27, -4.402, 9.442], [-10.469, -10.329, 9.566], [-8.473, -1.447, 11.326], [-4.186, -7.364, 11.388], [-2.13, -2.983, 11.394], [-8.263, -7.354, 11.421], [-6.311, -2.692, 11.439], [-6.243, -8.776, 11.444], [-4.116, -1.508, 11.489], [-10.188, -8.917, 11.823], [-10.968, -7.135, 13.195], [-0.268, -0.03, 13.312], [-5.094, -6.377, 13.464], [-2.45, -4.666, 13.583], [-8.309, -6.569, 13.803], [-10.233, -11.438, 13.923], [-6.206, -9.792, 13.936], [-3.58, -1.185, 13.959], [-6.575, -3.448, 13.975], [-9.608, -9.062, 14.155], [-0.911, -2.294, 14.263], [-3.612, -8.746, 14.528], [-6.448, -5.62, 15.148], [-8.762, -4.447, 15.124], [-8.182, -10.918, 15.249], [-1.711, -0.246, 15.284], [-3.858, -6.288, 15.44], [-7.53, -8.166, 15.408], [-2.877, -3.025, 15.439], [-7.6, -1.092, 15.458], [-9.918, -7.095, 15.513], [-5.254, -1.974, 15.492], [-4.671, -4.215, 16.606], [-4.146, -10.923, 16.743], [-9.224, -9.176, 16.748], [-5.656, -7.282, 16.756], [-7.06, -3.238, 16.746], [-2.169, -5.08, 16.771], [-6.58, -10.008, 16.811], [-5.877, -0.0, 16.818], [-8.089, -6.179, 16.816], [-3.473, -1.044, 16.828], [-1.069, -2.155, 16.855], [-3.251, -8.198, 16.936], [-5.264, -2.174, 18.083], [-7.647, -1.132, 18.116], [-3.928, -6.131, 18.112], [-2.891, -3.153, 18.111], [-9.824, -7.136, 18.176], [-7.395, -8.152, 18.2], [-1.729, -0.103, 18.189], [-6.324, -5.18, 18.132], [-8.766, -4.182, 18.164], [-8.364, -10.938, 18.261], [-4.931, -9.139, 18.328], [-10.851, -10.047, 18.352], [-3.188, -8.054, 19.637], [-2.169, -5.144, 19.514], [-1.098, -2.158, 19.488], [-4.22, -11.072, 19.66], [-9.106, -9.034, 19.656], [-8.06, -6.14, 19.544], [-7.006, -3.16, 19.478], [-5.947, -0.231, 19.575], [-5.627, -7.117, 19.562], [-4.59, -4.157, 19.492], [-3.53, -1.178, 19.513], [-6.671, -10.037, 19.681], [-9.778, -7.054, 20.978], [-8.754, -4.134, 20.867], [-7.714, -1.244, 20.915], [-10.845, -10.07, 21.033], [-7.345, -8.045, 21.012], [-6.303, -5.124, 20.9], [-5.268, -2.212, 20.884], [-8.433, -11.057, 20.996], [-3.88, -6.09, 20.936], [-2.842, -3.159, 20.875], [-1.831, -0.238, 20.957], [-4.91, -9.066, 21.031], [-3.143, -8.055, 22.366], [-2.133, -5.09, 22.302], [-1.122, -2.178, 22.274], [-4.269, -11.104, 22.366], [-9.09, -9.049, 22.378], [-8.027, -6.05, 22.33], [-6.994, -3.183, 22.27], [-6.008, -0.289, 22.337], [-5.59, -7.053, 22.351], [-4.549, -4.141, 22.309], [-3.578, -1.237, 22.319], [-6.695, -10.064, 22.368]]}, "structure_relaxed_in_r2scan": {"lattice_angstrom": [[-8.351, 0.0, 0.0], [-4.176, -11.811, 0.0], [0.688, -3.198, 39.84]], "species": ["Ni", "Ni", "Ni", "Ni", "Ni", "Ni", "Ni", "Ni", "Ni", "Ni", "Ni", "Ni", "Zn", "Zn", "Zn", "Zn", "Zn", "Zn", "Zn", "Zn", "Zn", "Zn", "Zn", "Zn", "Ni", "Ni", "Ni", "Ni", "Ni", "Ni", "Ni", "Ni", "Ni", "Ni", "Ni", "Ga", "Ga", "Ga", "Ga", "Sb", "Ga", "Ga", "Sb", "Sb", "Sb", "As", "As", "As", "Ga", "As", "Ga", "Ga", "Ga", "Ga", "Ga", "Ga", "Ga", "Sb", "Sb", "Sb", "Sb", "As", "Ga", "As", "Ga", "As", "Ga", "As", "Ga", "Ga", "Sb", "Ga", "Sb", "Ga", "Sb", "Ga", "Sb", "As", "Ga", "As", "Ga", "As", "Ga", "As", "Ga", "Ga", "Sb", "Ga", "Sb", "Ga", "Sb", "Ga", "Sb", "As", "Ga", "As", "Ga", "As", "Ga", "As", "Ga", "Ga", "Sb", "Ga", "Sb", "Ga", "Sb", "Ga", "Sb", "As", "As", "As", "As", "Ga", "Ga", "Ga", "Ga", "Ga", "Ga", "Ga", "Sb", "Ga", "Sb", "Sb", "Sb", "As", "As", "Ga", "As", "Ga", "Ga", "As", "Ga", "Ni", "Zn", "Ga", "Sb", "Ga", "Sb", "Sb", "Ga", "Sb", "Ni", "Ga", "Ga", "Ni", "Ni", "Ni", "Ni", "Ni", "Ni", "Ni", "Ni", "Ni", "Ni", "Zn", "Zn", "Zn", "Zn", "Zn", "Zn", "Zn", "Zn", "Zn", "Zn", "Zn", "Zn", "Ni", "Ni", "Ni", "Ni", "Ni", "Ni", "Ni", "Ni", "Ni", "Ni", "Ni", "Ni", "Zn", "Zn", "Zn", "Zn", "Zn", "Zn", "Zn", "Zn", "Zn", "Zn", "Zn", "Zn", "Ni", "Ni", "Ni", "Ni", "Ni", "Ni", "Ni", "Ni", "Ni", "Ni", "Ni", "Ni", "Zn", "Zn", "Zn", "Zn", "Zn", "Zn", "Zn", "Zn", "Zn", "Zn", "Zn", "Zn"], "cartesian_positions_angstrom": [[-1.072, -0.86, -16.199], [-5.616, -5.849, -16.132], [-3.174, -6.934, -16.113], [-10.17, -10.874, -16.104], [-4.282, -9.93, -16.097], [-9.137, -7.925, -16.097], [-3.495, 0.091, -16.104], [-8.028, -4.779, -16.086], [-6.958, -1.887, -16.11], [-6.756, -8.89, -16.073], [-4.528, -2.894, -16.093], [-2.077, -3.809, -16.099], [-7.364, -6.795, -14.8], [-2.734, -1.822, -14.797], [-5.208, -0.942, -14.739], [-4.953, -7.896, -14.764], [-3.893, -4.941, -14.778], [-9.786, -5.862, -14.766], [-10.894, -8.993, -14.744], [-7.804, -0.044, -14.649], [-6.262, -3.863, -14.668], [-5.976, -10.766, -14.618], [-8.644, -2.75, -14.631], [-8.47, -9.92, -14.556], [-9.091, -7.802, -13.524], [-2.099, -3.874, -13.564], [-3.174, -7.003, -13.412], [-4.388, -2.772, -13.263], [-6.667, -8.677, -13.277], [-3.491, -0.054, -13.244], [-6.819, -1.85, -13.195], [-10.297, -11.125, -13.146], [-8.101, -4.852, -13.232], [-5.729, -5.96, -13.222], [-4.256, -9.794, -13.078], [-2.198, -1.896, -12.249], [-3.811, -4.993, -12.178], [-8.074, -0.274, -11.868], [-7.672, -6.916, -11.885], [-10.46, -9.016, -11.918], [-4.842, -7.684, -11.853], [-5.029, -0.859, -11.717], [-6.275, -3.843, -11.748], [-6.248, -10.516, -11.588], [-9.744, -4.64, -11.262], [-8.224, -1.256, -9.395], [-4.249, -1.471, -9.39], [-8.195, -7.382, -9.379], [-1.958, -2.628, -9.502], [-4.284, -7.472, -9.343], [-10.398, -8.569, -9.333], [-6.314, -2.823, -9.254], [-6.276, -8.964, -9.254], [-4.19, -5.981, -7.325], [-4.224, -0.13, -7.294], [-8.377, -5.997, -7.306], [-8.278, -0.08, -7.256], [-2.096, -4.353, -7.412], [-10.408, -10.282, -7.348], [-6.294, -4.458, -7.268], [-6.27, -10.47, -7.193], [-8.351, -7.381, -5.22], [-10.439, -8.755, -5.22], [-4.176, -7.381, -5.22], [-6.264, -8.755, -5.22], [-4.176, -1.476, -5.22], [-6.264, -2.85, -5.22], [-8.351, -1.476, -5.22], [-2.088, -2.85, -5.22], [-8.351, -6.008, -3.132], [-10.439, -10.334, -3.132], [-4.176, -6.008, -3.132], [-6.264, -10.334, -3.132], [-4.176, -0.103, -3.132], [-6.264, -4.429, -3.132], [-8.351, -0.103, -3.132], [-2.088, -4.429, -3.132], [-8.351, -7.381, -1.044], [-10.439, -8.755, -1.044], [-4.176, -7.381, -1.044], [-6.264, -8.755, -1.044], [-4.176, -1.476, -1.044], [-6.264, -2.85, -1.044], [-8.351, -1.476, -1.044], [-2.088, -2.85, -1.044], [-8.351, -6.008, 1.044], [-10.439, -10.334, 1.044], [-4.176, -6.008, 1.044], [-6.264, -10.334, 1.044], [-4.176, -0.103, 1.044], [-6.264, -4.429, 1.044], [-8.351, -0.103, 1.044], [-2.088, -4.429, 1.044], [-8.351, -7.381, 3.132], [-10.439, -8.755, 3.132], [-4.176, -7.381, 3.132], [-6.264, -8.755, 3.132], [-4.176, -1.476, 3.132], [-6.264, -2.85, 3.132], [-8.351, -1.476, 3.132], [-2.088, -2.85, 3.132], [-8.351, -6.008, 5.22], [-10.439, -10.334, 5.22], [-4.176, -6.008, 5.22], [-6.264, -10.334, 5.22], [-4.176, -0.103, 5.22], [-6.264, -4.429, 5.22], [-8.351, -0.103, 5.22], [-2.088, -4.429, 5.22], [-8.343, -1.488, 7.253], [-8.353, -7.41, 7.273], [-4.187, -7.407, 7.291], [-4.187, -1.464, 7.317], [-2.098, -2.84, 7.301], [-6.274, -8.759, 7.299], [-6.254, -2.855, 7.318], [-10.443, -8.796, 7.384], [-8.388, -0.091, 9.278], [-4.213, -5.997, 9.328], [-8.298, -6.037, 9.321], [-2.067, -4.535, 9.299], [-4.195, -0.102, 9.42], [-6.29, -10.349, 9.376], [-6.271, -4.395, 9.441], [-10.468, -10.32, 9.581], [-8.48, -1.471, 11.297], [-4.234, -7.355, 11.412], [-2.126, -3.018, 11.376], [-8.236, -7.33, 11.417], [-6.306, -2.7, 11.454], [-6.254, -8.806, 11.468], [-4.1, -1.527, 11.475], [-10.153, -8.903, 11.824], [-10.965, -7.132, 13.168], [-0.271, -0.063, 13.295], [-5.09, -6.297, 13.468], [-2.414, -4.658, 13.596], [-8.323, -6.544, 13.814], [-10.245, -11.411, 13.898], [-6.157, -9.792, 13.968], [-3.585, -1.172, 13.959], [-6.58, -3.418, 14.002], [-9.584, -9.064, 14.145], [-0.909, -2.295, 14.271], [-3.579, -8.729, 14.54], [-6.436, -5.593, 15.185], [-8.737, -4.429, 15.15], [-8.171, -10.908, 15.214], [-1.704, -0.244, 15.288], [-3.872, -6.287, 15.458], [-7.539, -8.16, 15.386], [-2.869, -3.011, 15.447], [-7.585, -1.086, 15.452], [-9.954, -7.117, 15.512], [-5.234, -1.97, 15.506], [-4.665, -4.202, 16.611], [-4.138, -10.912, 16.73], [-9.227, -9.186, 16.742], [-5.666, -7.296, 16.76], [-7.038, -3.224, 16.757], [-2.173, -5.07, 16.76], [-6.595, -10.005, 16.805], [-5.875, 0.021, 16.799], [-8.106, -6.201, 16.808], [-3.465, -1.023, 16.832], [-1.054, -2.15, 16.854], [-3.256, -8.203, 16.949], [-5.257, -2.144, 18.098], [-7.637, -1.114, 18.119], [-3.926, -6.132, 18.109], [-2.888, -3.139, 18.111], [-9.833, -7.138, 18.178], [-7.409, -8.158, 18.209], [-1.72, -0.091, 18.185], [-6.332, -5.195, 18.112], [-8.764, -4.185, 18.138], [-8.365, -10.938, 18.27], [-4.939, -9.149, 18.327], [-10.854, -10.054, 18.36], [-3.194, -8.062, 19.649], [-2.168, -5.143, 19.506], [-1.093, -2.155, 19.484], [-4.218, -11.07, 19.677], [-9.116, -9.04, 19.67], [-8.06, -6.137, 19.544], [-7.005, -3.161, 19.471], [-5.944, -0.222, 19.594], [-5.627, -7.122, 19.568], [-4.595, -4.162, 19.476], [-3.526, -1.166, 19.525], [-6.676, -10.032, 19.691], [-9.78, -7.047, 20.98], [-8.755, -4.128, 20.86], [-7.718, -1.247, 20.92], [-10.852, -10.071, 21.06], [-7.347, -8.035, 21.022], [-6.301, -5.12, 20.906], [-5.266, -2.22, 20.879], [-8.436, -11.051, 21.018], [-3.878, -6.089, 20.944], [-2.846, -3.162, 20.865], [-1.833, -0.235, 20.969], [-4.912, -9.072, 21.048], [-3.141, -8.056, 22.38], [-2.132, -5.081, 22.306], [-1.131, -2.176, 22.277], [-4.274, -11.112, 22.394], [-9.09, -9.045, 22.397], [-8.03, -6.037, 22.336], [-6.996, -3.18, 22.271], [-6.011, -0.299, 22.35], [-5.588, -7.053, 22.361], [-4.541, -4.136, 22.314], [-3.585, -1.242, 22.331], [-6.7, -10.059, 22.386]]}}, {"contact_face": "(001)", "contact_strains_percent": [3.1, -5.5], "area_angstrom2": 98.6, "formula": "As25Ga54Ni69Sb28Zn56", "electron_barrier_eV": 0.03, "hole_barrier_eV": 0.38, "interface_energy_J_per_m2": 0.81, "k_mesh": [4, 2, 1], "largest_force_eV_per_angstrom": 0.064, "relaxation_settled": true, "thickest_mixed_layer_angstrom": 0.0, "contact_atoms": 125, "contact_atoms_over_3.6_angstrom_from_the_semiconductors": 76, "structure_from_the_learned_potential": {"lattice_angstrom": [[4.176, 5.905, 0.0], [-12.527, 5.905, 0.0], [3.34, -2.114, 41.968]], "species": ["Ni", "Ni", "Ni", "Ni", "Ni", "Ni", "Ni", "Ni", "Ni", "Ni", "Ni", "Ni", "Ni", "Ni", "Zn", "Zn", "Zn", "Zn", "Zn", "Zn", "Zn", "Zn", "Zn", "Zn", "Zn", "Zn", "Zn", "Zn", "Ni", "Ni", "Ni", "Ni", "Ni", "Ni", "Ni", "Ni", "Ni", "Ni", "Ni", "Ni", "Ni", "Ni", "Ga", "Ga", "Ga", "Ga", "Ga", "Ga", "Sb", "Sb", "Sb", "Sb", "As", "As", "As", "Ga", "As", "Ga", "Ga", "Ga", "Ga", "Ga", "Ga", "Ga", "Sb", "Sb", "Sb", "Sb", "As", "Ga", "As", "Ga", "As", "Ga", "As", "Ga", "Ga", "Sb", "Ga", "Sb", "Ga", "Sb", "Ga", "Sb", "As", "Ga", "As", "Ga", "As", "Ga", "As", "Ga", "Ga", "Sb", "Ga", "Sb", "Ga", "Sb", "Ga", "Sb", "As", "Ga", "As", "Ga", "As", "Ga", "As", "Ga", "Ga", "Sb", "Ga", "Sb", "Ga", "Sb", "Ga", "Sb", "As", "As", "As", "As", "Ga", "Ga", "Ga", "Ga", "Ga", "Sb", "Ga", "Ga", "Sb", "Ga", "Sb", "Sb", "As", "Ga", "Ga", "Ga", "As", "As", "As", "Ga", "Ga", "Sb", "Ga", "Sb", "Sb", "Ga", "Ga", "As", "Sb", "Ni", "Ni", "Ni", "Ni", "Ni", "Ni", "Ni", "Ni", "Ni", "Ni", "Ni", "Ni", "Ni", "Zn", "Zn", "Zn", "Zn", "Zn", "Zn", "Zn", "Zn", "Zn", "Zn", "Zn", "Zn", "Zn", "Zn", "Ni", "Ni", "Ni", "Ni", "Ni", "Ni", "Ni", "Ni", "Ni", "Ni", "Ni", "Ni", "Ni", "Ni", "Zn", "Zn", "Zn", "Zn", "Zn", "Zn", "Zn", "Zn", "Zn", "Zn", "Zn", "Zn", "Zn", "Zn", "Ni", "Ni", "Ni", "Ni", "Ni", "Ni", "Ni", "Ni", "Ni", "Ni", "Ni", "Ni", "Ni", "Ni", "Zn", "Zn", "Zn", "Zn", "Zn", "Zn", "Zn", "Zn", "Zn", "Zn", "Zn", "Zn", "Zn", "Zn"], "cartesian_positions_angstrom": [[-8.257, 8.506, -16.718], [-1.156, 1.758, -16.712], [0.916, 4.701, -16.726], [-8.873, 11.033, -16.722], [-10.371, 5.541, -16.715], [-10.977, 8.075, -16.709], [-5.605, 8.922, -16.703], [0.31, 7.237, -16.706], [-7.674, 5.964, -16.691], [-1.756, 4.281, -16.691], [-2.336, 6.818, -16.687], [-5.023, 6.384, -16.68], [-4.45, 3.836, -16.671], [-2.924, 9.335, -16.664], [1.952, 6.178, -15.139], [-9.909, 9.561, -15.143], [-12.015, 6.589, -15.117], [-0.122, 3.233, -15.11], [-9.287, 7.024, -15.107], [-6.636, 7.47, -15.069], [-3.382, 5.324, -15.067], [-8.762, 4.502, -15.069], [-7.222, 9.979, -15.059], [-2.818, 2.783, -15.05], [-0.712, 5.768, -15.05], [-3.984, 7.857, -15.035], [-6.049, 4.904, -15.022], [-1.312, 8.262, -14.997], [-10.95, 8.094, -13.618], [-8.897, 11.018, -13.56], [-1.171, 1.702, -13.476], [0.949, 4.71, -13.45], [-3.032, 9.373, -13.43], [-5.005, 6.393, -13.4], [-7.672, 5.986, -13.415], [-4.346, 3.867, -13.335], [-1.713, 4.246, -13.365], [-10.328, 5.601, -13.327], [-5.657, 8.989, -13.324], [-8.265, 8.491, -13.304], [-2.394, 6.668, -13.263], [0.335, 7.182, -13.23], [0.124, 3.01, -12.017], [-7.49, 10.255, -11.86], [-8.646, 4.537, -11.83], [-2.68, 2.779, -11.775], [-0.678, 5.598, -11.706], [-3.72, 5.462, -11.658], [-1.541, 8.396, -11.744], [2.286, 5.956, -11.681], [-6.457, 7.319, -11.622], [-9.771, 7.365, -11.602], [-0.124, 4.509, -9.434], [-8.242, 10.239, -9.424], [-4.221, 10.218, -9.368], [-10.464, 9.014, -9.501], [-4.122, 4.689, -9.26], [-2.204, 3.115, -9.399], [-6.156, 3.271, -9.268], [-6.257, 8.769, -9.282], [-8.326, 11.699, -7.346], [-8.434, 5.782, -7.32], [0.028, 5.812, -7.29], [-4.126, 5.916, -7.183], [-2.068, 1.473, -7.37], [-10.469, 7.43, -7.378], [-2.018, 7.43, -7.326], [-6.304, 7.279, -7.207], [-8.351, 4.429, -5.22], [-6.264, 8.96, -5.22], [-4.176, 4.429, -5.22], [-6.264, 3.055, -5.22], [-8.351, 10.334, -5.22], [2.088, 3.055, -5.22], [0.0, 4.429, -5.22], [-2.088, 3.055, -5.22], [-8.351, 5.803, -3.132], [-6.264, 7.381, -3.132], [-4.176, 5.803, -3.132], [-2.088, 7.381, -3.132], [-8.351, 11.708, -3.132], [-10.439, 7.381, -3.132], [0.0, 5.803, -3.132], [-2.088, 1.476, -3.132], [-8.351, 4.429, -1.044], [-6.264, 8.96, -1.044], [-4.176, 4.429, -1.044], [-6.264, 3.055, -1.044], [-8.351, 10.334, -1.044], [2.088, 3.055, -1.044], [0.0, 4.429, -1.044], [-2.088, 3.055, -1.044], [-8.351, 5.803, 1.044], [-6.264, 7.381, 1.044], [-4.176, 5.803, 1.044], [-2.088, 7.381, 1.044], [-8.351, 11.708, 1.044], [-10.439, 7.381, 1.044], [0.0, 5.803, 1.044], [-2.088, 1.476, 1.044], [-8.351, 4.429, 3.132], [-6.264, 8.96, 3.132], [-4.176, 4.429, 3.132], [-6.264, 3.055, 3.132], [-8.351, 10.334, 3.132], [2.088, 3.055, 3.132], [0.0, 4.429, 3.132], [-2.088, 3.055, 3.132], [-8.351, 5.803, 5.22], [-6.264, 7.381, 5.22], [-4.176, 5.803, 5.22], [-2.088, 7.381, 5.22], [-8.351, 11.708, 5.22], [-10.439, 7.381, 5.22], [0.0, 5.803, 5.22], [-2.088, 1.476, 5.22], [-4.135, 4.405, 7.251], [-8.391, 4.417, 7.298], [0.012, 4.409, 7.311], [-8.371, 10.349, 7.338], [-2.084, 9.0, 7.272], [-6.312, 8.977, 7.275], [-2.052, 3.012, 7.328], [-10.435, 8.919, 7.373], [-4.142, 5.922, 9.182], [-6.324, 7.276, 9.257], [0.002, 5.806, 9.367], [-8.45, 5.766, 9.39], [-2.035, 7.435, 9.357], [-8.298, 11.66, 9.488], [-2.062, 1.418, 9.44], [-10.466, 7.422, 9.583], [-4.154, 4.686, 11.27], [-2.144, 3.258, 11.264], [-6.187, 3.242, 11.316], [-6.286, 8.746, 11.349], [-8.419, 4.303, 11.434], [-0.044, 4.513, 11.486], [-8.289, 10.184, 11.544], [-10.489, 8.939, 11.812], [-3.864, 5.574, 13.602], [-6.57, 7.342, 13.679], [-0.612, 5.416, 13.756], [-1.595, 8.365, 13.784], [-2.437, 2.711, 13.832], [-8.689, 4.687, 13.868], [-7.412, 10.297, 13.895], [2.294, 5.91, 14.054], [-10.689, 8.143, 14.447], [0.25, 7.105, 15.178], [-2.41, 6.578, 15.218], [-4.288, 3.872, 15.286], [-0.668, 1.742, 15.341], [-5.639, 9.032, 15.334], [-10.321, 5.714, 15.366], [-8.252, 8.51, 15.367], [-5.017, 6.433, 15.414], [0.976, 4.548, 15.424], [-3.05, 9.412, 15.439], [-7.684, 6.015, 15.482], [-1.607, 4.238, 15.536], [-8.788, 11.024, 15.622], [-1.277, 8.256, 16.969], [2.026, 6.198, 17.015], [-6.006, 4.904, 17.024], [-3.941, 7.862, 17.039], [-2.775, 2.745, 17.04], [-3.357, 5.318, 17.071], [-0.627, 5.774, 17.084], [-6.591, 7.49, 17.097], [-7.164, 9.991, 17.101], [-9.899, 9.502, 17.108], [-8.74, 4.515, 17.103], [-9.248, 7.038, 17.142], [-11.894, 6.635, 17.166], [-0.046, 3.21, 17.189], [-2.87, 9.331, 18.665], [-4.401, 3.825, 18.668], [-1.733, 4.274, 18.672], [-4.967, 6.386, 18.686], [-8.856, 11.024, 18.7], [-2.285, 6.819, 18.683], [0.396, 7.233, 18.695], [1.036, 4.717, 18.709], [-1.127, 1.715, 18.705], [-7.61, 5.962, 18.709], [-8.23, 8.512, 18.731], [-5.549, 8.924, 18.732], [-10.315, 5.556, 18.749], [-10.897, 8.085, 18.792], [2.033, 6.178, 20.374], [-0.065, 3.228, 20.322], [-2.74, 2.804, 20.344], [-1.239, 8.28, 20.342], [-0.654, 5.747, 20.322], [-3.334, 5.327, 20.322], [-5.996, 4.901, 20.335], [-8.666, 4.491, 20.355], [-3.908, 7.863, 20.34], [-6.59, 7.44, 20.359], [-9.26, 7.022, 20.377], [-11.994, 6.59, 20.356], [-7.196, 9.977, 20.365], [-9.87, 9.57, 20.385], [0.392, 7.224, 21.981], [-1.684, 4.276, 21.982], [-4.361, 3.852, 21.985], [-2.855, 9.339, 21.987], [-2.272, 6.799, 21.981], [-4.95, 6.379, 21.982], [-7.626, 5.962, 21.999], [-10.333, 5.542, 21.989], [-5.548, 8.919, 21.992], [-8.232, 8.5, 22.006], [-10.948, 8.073, 21.974], [-1.089, 1.756, 21.988], [-8.84, 11.033, 22.01], [0.974, 4.689, 21.985], [2.029, 6.177, 23.619], [-0.057, 3.219, 23.65], [-2.725, 2.793, 23.634], [-1.216, 8.28, 23.63], [-0.637, 5.751, 23.641], [-3.306, 5.325, 23.624], [-5.984, 4.909, 23.631], [-8.68, 4.493, 23.62], [-3.899, 7.863, 23.61], [-6.59, 7.441, 23.629], [-9.296, 7.017, 23.617], [-11.983, 6.606, 23.636], [-7.201, 9.977, 23.634], [-9.908, 9.546, 23.62]]}, "structure_relaxed_in_r2scan": {"lattice_angstrom": [[4.176, 5.905, 0.0], [-12.527, 5.905, 0.0], [3.341, -2.107, 42.022]], "species": ["Ni", "Ni", "Ni", "Ni", "Ni", "Ni", "Ni", "Ni", "Ni", "Ni", "Ni", "Ni", "Ni", "Ni", "Zn", "Zn", "Zn", "Zn", "Zn", "Zn", "Zn", "Zn", "Zn", "Zn", "Zn", "Zn", "Zn", "Zn", "Ni", "Ni", "Ni", "Ni", "Ni", "Ni", "Ni", "Ni", "Ni", "Ni", "Ni", "Ni", "Ni", "Ni", "Ga", "Ga", "Ga", "Ga", "Ga", "Ga", "Sb", "Sb", "Sb", "Sb", "As", "As", "As", "Ga", "As", "Ga", "Ga", "Ga", "Ga", "Ga", "Ga", "Ga", "Sb", "Sb", "Sb", "Sb", "As", "Ga", "As", "Ga", "As", "Ga", "As", "Ga", "Ga", "Sb", "Ga", "Sb", "Ga", "Sb", "Ga", "Sb", "As", "Ga", "As", "Ga", "As", "Ga", "As", "Ga", "Ga", "Sb", "Ga", "Sb", "Ga", "Sb", "Ga", "Sb", "As", "Ga", "As", "Ga", "As", "Ga", "As", "Ga", "Ga", "Sb", "Ga", "Sb", "Ga", "Sb", "Ga", "Sb", "As", "As", "As", "As", "Ga", "Ga", "Ga", "Ga", "Ga", "Sb", "Ga", "Ga", "Sb", "Ga", "Sb", "Sb", "As", "Ga", "Ga", "Ga", "As", "As", "As", "Ga", "Ga", "Sb", "Ga", "Sb", "Sb", "Ga", "Ga", "As", "Sb", "Ni", "Ni", "Ni", "Ni", "Ni", "Ni", "Ni", "Ni", "Ni", "Ni", "Ni", "Ni", "Ni", "Zn", "Zn", "Zn", "Zn", "Zn", "Zn", "Zn", "Zn", "Zn", "Zn", "Zn", "Zn", "Zn", "Zn", "Ni", "Ni", "Ni", "Ni", "Ni", "Ni", "Ni", "Ni", "Ni", "Ni", "Ni", "Ni", "Ni", "Ni", "Zn", "Zn", "Zn", "Zn", "Zn", "Zn", "Zn", "Zn", "Zn", "Zn", "Zn", "Zn", "Zn", "Zn", "Ni", "Ni", "Ni", "Ni", "Ni", "Ni", "Ni", "Ni", "Ni", "Ni", "Ni", "Ni", "Ni", "Ni", "Zn", "Zn", "Zn", "Zn", "Zn", "Zn", "Zn", "Zn", "Zn", "Zn", "Zn", "Zn", "Zn", "Zn"], "cartesian_positions_angstrom": [[-8.266, 8.508, -16.737], [-1.155, 1.758, -16.738], [0.913, 4.7, -16.757], [-8.87, 11.038, -16.754], [-10.383, 5.546, -16.742], [-10.984, 8.065, -16.741], [-5.602, 8.915, -16.73], [0.31, 7.238, -16.735], [-7.666, 5.96, -16.706], [-1.761, 4.286, -16.712], [-2.336, 6.825, -16.714], [-5.024, 6.39, -16.704], [-4.453, 3.83, -16.698], [-2.925, 9.329, -16.679], [1.948, 6.177, -15.166], [-9.918, 9.56, -15.178], [-12.015, 6.588, -15.128], [-0.126, 3.238, -15.136], [-9.288, 7.022, -15.116], [-6.636, 7.474, -15.074], [-3.378, 5.328, -15.088], [-8.774, 4.504, -15.092], [-7.221, 9.977, -15.076], [-2.827, 2.783, -15.065], [-0.713, 5.776, -15.068], [-3.986, 7.85, -15.04], [-6.035, 4.903, -15.04], [-1.314, 8.258, -15.0], [-10.94, 8.104, -13.626], [-8.914, 11.007, -13.58], [-1.18, 1.698, -13.508], [0.951, 4.724, -13.472], [-3.041, 9.381, -13.431], [-5.01, 6.394, -13.378], [-7.658, 5.975, -13.426], [-4.343, 3.881, -13.331], [-1.715, 4.251, -13.379], [-10.338, 5.614, -13.317], [-5.65, 8.998, -13.319], [-8.271, 8.48, -13.288], [-2.398, 6.666, -13.256], [0.316, 7.193, -13.22], [0.112, 3.016, -12.066], [-7.522, 10.284, -11.861], [-8.64, 4.548, -11.82], [-2.666, 2.773, -11.785], [-0.675, 5.599, -11.699], [-3.714, 5.46, -11.645], [-1.542, 8.412, -11.757], [2.27, 5.973, -11.705], [-6.495, 7.35, -11.629], [-9.791, 7.366, -11.581], [-0.119, 4.505, -9.418], [-8.225, 10.237, -9.395], [-4.23, 10.192, -9.35], [-10.444, 9.023, -9.484], [-4.133, 4.7, -9.236], [-2.218, 3.113, -9.41], [-6.154, 3.266, -9.262], [-6.261, 8.742, -9.254], [-8.326, 11.698, -7.336], [-8.438, 5.764, -7.32], [0.03, 5.803, -7.28], [-4.118, 5.925, -7.161], [-2.072, 1.475, -7.365], [-10.463, 7.429, -7.364], [-2.009, 7.433, -7.315], [-6.307, 7.26, -7.178], [-8.351, 4.429, -5.22], [-6.264, 8.96, -5.22], [-4.176, 4.429, -5.22], [-6.264, 3.055, -5.22], [-8.351, 10.334, -5.22], [2.088, 3.055, -5.22], [0.0, 4.429, -5.22], [-2.088, 3.055, -5.22], [-8.351, 5.803, -3.132], [-6.264, 7.381, -3.132], [-4.176, 5.803, -3.132], [-2.088, 7.381, -3.132], [-8.351, 11.708, -3.132], [-10.439, 7.381, -3.132], [0.0, 5.803, -3.132], [-2.088, 1.476, -3.132], [-8.351, 4.429, -1.044], [-6.264, 8.96, -1.044], [-4.176, 4.429, -1.044], [-6.264, 3.055, -1.044], [-8.351, 10.334, -1.044], [2.088, 3.055, -1.044], [0.0, 4.429, -1.044], [-2.088, 3.055, -1.044], [-8.351, 5.803, 1.044], [-6.264, 7.381, 1.044], [-4.176, 5.803, 1.044], [-2.088, 7.381, 1.044], [-8.351, 11.708, 1.044], [-10.439, 7.381, 1.044], [0.0, 5.803, 1.044], [-2.088, 1.476, 1.044], [-8.351, 4.429, 3.132], [-6.264, 8.96, 3.132], [-4.176, 4.429, 3.132], [-6.264, 3.055, 3.132], [-8.351, 10.334, 3.132], [2.088, 3.055, 3.132], [0.0, 4.429, 3.132], [-2.088, 3.055, 3.132], [-8.351, 5.803, 5.22], [-6.264, 7.381, 5.22], [-4.176, 5.803, 5.22], [-2.088, 7.381, 5.22], [-8.351, 11.708, 5.22], [-10.439, 7.381, 5.22], [0.0, 5.803, 5.22], [-2.088, 1.476, 5.22], [-4.13, 4.407, 7.242], [-8.395, 4.419, 7.29], [0.012, 4.408, 7.303], [-8.374, 10.361, 7.336], [-2.085, 9.004, 7.275], [-6.321, 8.982, 7.273], [-2.054, 3.008, 7.333], [-10.436, 8.92, 7.379], [-4.135, 5.927, 9.16], [-6.324, 7.27, 9.232], [0.004, 5.796, 9.357], [-8.45, 5.761, 9.382], [-2.026, 7.433, 9.346], [-8.29, 11.665, 9.485], [-2.061, 1.41, 9.433], [-10.457, 7.429, 9.583], [-4.154, 4.677, 11.234], [-2.156, 3.222, 11.283], [-6.183, 3.233, 11.307], [-6.275, 8.728, 11.332], [-8.419, 4.292, 11.398], [-0.042, 4.484, 11.458], [-8.269, 10.193, 11.517], [-10.461, 8.945, 11.814], [-3.904, 5.564, 13.571], [-6.588, 7.362, 13.671], [-0.616, 5.396, 13.712], [-1.625, 8.364, 13.786], [-2.448, 2.69, 13.854], [-8.681, 4.694, 13.838], [-7.407, 10.309, 13.882], [2.282, 5.941, 14.077], [-10.625, 8.115, 14.443], [0.194, 7.081, 15.137], [-2.447, 6.557, 15.186], [-4.305, 3.872, 15.272], [-0.569, 1.772, 15.293], [-5.633, 9.046, 15.324], [-10.321, 5.706, 15.364], [-8.234, 8.525, 15.359], [-5.04, 6.42, 15.392], [0.974, 4.518, 15.4], [-3.049, 9.435, 15.432], [-7.688, 6.017, 15.467], [-1.585, 4.238, 15.514], [-8.775, 11.027, 15.62], [-1.28, 8.246, 16.96], [2.021, 6.205, 16.983], [-6.0, 4.905, 17.04], [-3.94, 7.854, 17.017], [-2.78, 2.742, 17.021], [-3.351, 5.314, 17.07], [-0.626, 5.777, 17.094], [-6.585, 7.489, 17.092], [-7.16, 9.994, 17.124], [-9.901, 9.506, 17.106], [-8.736, 4.515, 17.114], [-9.248, 7.043, 17.143], [-11.895, 6.643, 17.172], [-0.041, 3.211, 17.201], [-2.868, 9.314, 18.666], [-4.403, 3.816, 18.672], [-1.74, 4.27, 18.663], [-4.954, 6.394, 18.694], [-8.865, 11.032, 18.705], [-2.288, 6.827, 18.692], [0.404, 7.24, 18.702], [1.053, 4.732, 18.719], [-1.142, 1.708, 18.704], [-7.606, 5.968, 18.71], [-8.235, 8.513, 18.736], [-5.544, 8.918, 18.74], [-10.314, 5.567, 18.76], [-10.893, 8.09, 18.812], [2.032, 6.186, 20.399], [-0.074, 3.232, 20.324], [-2.732, 2.81, 20.359], [-1.237, 8.279, 20.358], [-0.66, 5.745, 20.326], [-3.331, 5.324, 20.33], [-5.997, 4.903, 20.337], [-8.666, 4.493, 20.356], [-3.908, 7.865, 20.365], [-6.593, 7.441, 20.364], [-9.252, 7.021, 20.398], [-11.997, 6.586, 20.369], [-7.191, 9.978, 20.37], [-9.858, 9.577, 20.405], [0.387, 7.231, 21.992], [-1.686, 4.284, 22.009], [-4.362, 3.859, 22.0], [-2.854, 9.35, 22.001], [-2.276, 6.799, 21.997], [-4.957, 6.377, 21.997], [-7.618, 5.961, 22.014], [-10.334, 5.543, 22.005], [-5.546, 8.916, 22.006], [-8.225, 8.505, 22.022], [-10.95, 8.079, 21.978], [-1.079, 1.764, 22.006], [-8.834, 11.038, 22.038], [0.968, 4.687, 21.993], [2.03, 6.179, 23.631], [-0.058, 3.226, 23.677], [-2.725, 2.792, 23.653], [-1.22, 8.287, 23.656], [-0.634, 5.759, 23.656], [-3.312, 5.328, 23.649], [-5.98, 4.91, 23.66], [-8.683, 4.497, 23.628], [-3.896, 7.864, 23.632], [-6.59, 7.442, 23.647], [-9.296, 7.023, 23.633], [-11.974, 6.616, 23.658], [-7.199, 9.981, 23.652], [-9.91, 9.546, 23.642]]}}], "notes_on_the_results": {"notes": ["at electron barriers under 0.19 eV the Fermi level is inside r²SCAN's own conduction band, whose electrons may hold the barrier up", "at hole barriers under −0.03 eV the Fermi level is inside r²SCAN's own valence band, whose holes may hold the barrier up", "the search could add or remove atoms at the chemical potentials given, as if from a reservoir, and the interface energy includes what that gained; had the two crystals been their only source, with pure elements left over or the alloy's proportions shifted, the same cells would give 1.09 J/m², or less if those elements reacted in turn"]}, "run_times": ["structure search with the learned potential PET-MAD, 8 runs (162 to 232 atoms): 565 to 1,351 s each on 16 vCPUs (AMD EPYC, Intel Xeon).", "r²SCAN relaxation in our DFT code, 3 runs (215 to 232 atoms): 234 to 282 s each on 60 vCPUs (AMD EPYC).", "r²SCAN single point in our DFT code (228 atoms): 820 s on 60 vCPUs (AMD EPYC).", "r²SCAN relaxation in our DFT code (168 atoms): 227 s on 16 vCPUs (AMD EPYC).", "r²SCAN single point in our DFT code (168 atoms): 227 s on 16 vCPUs (AMD EPYC).", "r²SCAN single point in our DFT code, 2 runs (215 to 232 atoms): 237 to 316 s each on 60 vCPUs (AMD EPYC)."]}